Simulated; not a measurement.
{"formula": "ZrMo6S8", "space_group": "R-3", "property": "band gap", "method": {"name": "HSE06, without phonons or spin–orbit coupling, but for the values that name the coupling", "program": "dft", "known_error": "In our tests on 27 semiconductors to which it gave under 1 eV, HSE06 missed the measured gap by 0.2 eV on average."}, "notes": ["HSE06's band edges were sought on its k-mesh, at points where the ground state's bands lie at or near their edges, and where its own levels pointed to a narrower gap. So a place that symmetry doesn't fix is usually taken from those bands, and is only rough.", "Coordinates of k are in the reciprocal axes of the conventional cell."], "structure": {"cell": {"a": 9.054, "c": 11.074}, "sites": [["Zr", "3a", 0, 0, 0], ["Mo", "18f", 0.0203, 0.1779, 0.4002], ["S", "6c", 0, 0, 0.2313], ["S", "18f", 0.0089, 0.6199, 0.7482]], "relaxed_in": "r²SCAN", "starting_structure": "a calculated one from the Alexandria database"}, "values": {"band_gap_eV": 0.64, "gap_type": "indirect", "valence_top_at": "near k = (0.34, −0.27, 0.46)", "conduction_bottom_at": "zone-boundary point k = (0, 1, 0.5)", "least_direct_gap_eV": 0.75, "least_direct_gap_at": "near k = (0.41, −0.17, 0.5)", "band_gap_with_spin_orbit_eV": 0.64}, "ground_state": {"method": "r²SCAN", "program": "dft", "energy_above_hull_meV_per_atom": 16, "band_gap_eV": 0.28, "magnetic_order": "none"}, "notes_on_the_results": {"notes": ["Spin–orbit coupling doesn't change the gap in r²SCAN on this structure, and so is taken not to change HSE06's."]}, "run_times": {"this_property": ["HSE06 single point with band energies, 3 runs (15 atoms, 54 k-points): from 33 s (bands at 4 k-points) to 40 s (bands at 14 k-points) on 16 vCPUs (AMD EPYC), summing to 1.9 min.", "HSE06 single point (15 atoms, 54 k-points): 17 s on 16 vCPUs (AMD EPYC).", "r²SCAN+SOC single point with band energies (15 atoms, 54 k-points, with a search for the band edges over many further k-points): 21 s on 16 vCPUs (AMD EPYC).", "Together these used 40 vCPU-minutes.", "Of these, the runs added for a study of the band edges with spin–orbit coupling (methods run: r²SCAN+SOC) used 5.6 vCPU-minutes.", "A calculation may also rest on runs that weren't added for it."]}}